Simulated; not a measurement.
{"formula": "Rb3CuF7", "space_group": "P4/mbm", "property": "band gap", "method": {"name": "HSE06, without phonons or spin–orbit coupling", "program": "dft", "known_error": "In our tests on 44 magnetic insulators of 3d metals, HSE06 missed the measured gap, mostly an edge of absorption, by 0.7 eV on average, and was usually too wide."}, "notes": ["HSE06 can hold up moments and open a false gap in a compound of more than divalent copper that is really a metal.", "The remaining notes are on the crystal's structure and ground state.", "Without a U, r²SCAN can turn an insulating oxide or halide with moments into a metal.", "r²SCAN can give a metal moments that are too large, or that the real one lacks, and can choose the wrong order."], "caution": "The crystal's structure or ground state is in some doubt; see the notes after the results.", "structure": {"cell": {"a": 7.869, "c": 5.973}, "sites": [["Rb", "2a", 0, 0, 0], ["Rb", "4h", 0.1835, 0.6835, 0.5], ["Cu", "2d", 0, 0.5, 0], ["F", "2b", 0, 0, 0.5], ["F", "4g", 0.1589, 0.6589, 0], ["F", "8k", 0.3829, 0.8829, 0.2223]], "relaxed_in": "r²SCAN", "starting_structure": "a calculated one from the Alexandria database"}, "values": {"band_gap_eV": 0.57, "gap_type": "direct", "valence_top_at": "Γ", "conduction_bottom_at": "Γ", "least_direct_gap_eV": 0.57, "sizes_of_the_largest_moments_within_atomic_spheres_μB": {"Cu": 0.55, "F": 0.13}}, "ground_state": {"method": "r²SCAN", "program": "dft", "energy_above_hull_meV_per_atom": 7, "band_gap_eV": 0.0, "magnetic_order": "ferrimagnetic", "kind_of_order_is_decided_in_this_method": false}, "notes_on_the_results": {"notes": ["Both edges belong to the minority spin.", "The conduction bands are as low at M, to within 0.01 eV.", "The structure was relaxed as a metal's, since r²SCAN leaves it no gap.", "The remaining notes are on the crystal's structure and ground state.", "The magnetic order is undecided, since the lowest states are too close to rank with confidence.", "The ground state's Fermi level lies less than 0.1 eV below a gap of about 0.8 eV, with 2 holes between them for every 22 atoms."]}, "run_times": {"this_property": ["HSE06 single point with band energies, 2 runs (22 atoms, 54 k-points, spin-polarised): 54 s (bands at 4 k-points) and 2.7 min (bands at 6 k-points) on 16 vCPUs.", "HSE06 single point with band energies (22 atoms, 54 k-points, bands at 6 k-points, spin-polarised): 75 s on 32 vCPUs (Intel Xeon).", "PBEsol+U single point, 6 runs (22 atoms, 8 k-points, spin-polarised): 24 to 53 s each on 4 vCPUs (Intel Xeon), summing to 3.9 min.", "PBEsol+U search for the lowest filling of the orbitals (22 atoms, 8 k-points, spin-polarised, light settings): 3.6 min on 4 vCPUs (Intel Xeon).", "Together these used 2.1 vCPU-hours."]}}